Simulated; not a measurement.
{"formula": "K3Ce2PaS6", "space_group": "C2/m", "property": "electric field gradients and quadrupole couplings", "method": {"name": "r²SCAN+rVV10", "program": "dft", "known_error": "In our tests on 74 crystals, none a known magnet or with a U, 83 quadrupole couplings lay typically 10% from the measured ones, but small ones can be far off, and in four salts with nearly degenerate d orbitals Fe's Mössbauer splittings were mostly 1.6 to 3 times too large."}, "notes": ["The gradients are for atoms at rest. Vzz is the tensor's principal value of largest size. A coupling is the size of eQVzz/h, for the isotope's tabulated quadrupole moment Q (Stone, IAEA, INDC(NDS)-0833, 2021). A site's number counts its element's sites in the structure's order.", "Spin–orbit coupling is left out, which can move the gradients at and beside Ce and Pa. In our tests it moved some heavy elements' by next to nothing, and Bi's in Bi₂Se₃ by over half.", "The gradients are those of the magnetic state, whose order, uneven filling of the orbitals or slight distortion can give a site a gradient or an asymmetry that the structure's symmetry forbids. Where it makes a site's atoms differ, the largest is given. An NQR line leaves out the hyperfine field of that order, which would split it.", "The remaining notes are on the crystal's structure and ground state.", "Few compounds of Pa have been made, so a missing competing phase is likelier than usual.", "r²SCAN leaves the 4f electron of trivalent Ce at the Fermi level, which can make an insulator a metal. A partly filled 4f shell has several states in r²SCAN, and a calculation can end in one that is up to 0.1 eV per atom above the lowest.", "A partly filled 5f shell has several states in r²SCAN, and a calculation can end in one that is up to 0.1 eV per atom above the lowest, with another gap and another ranking of the magnetic orders.", "r²SCAN puts the filled 5f levels of protactinium too high and the empty ones too low, which can close a gap, and then makes its magnetic order unreliable.", "r²SCAN+rVV10 can give a metal moments that are too large, or that the real one lacks, and can choose the wrong order."], "caution": "Some of these results are doubtful; see the notes after them.", "structure": {"cell": {"a": 7.225, "b": 12.507, "c": 7.669, "beta": 108.35}, "sites": [["K", "2a", 0, 0, 0], ["K", "4g", 0, 0.3314, 0], ["Ce", "4h", 0, 0.1675, 0.5], ["Pa", "2d", 0, 0.5, 0.5], ["S", "4i", 0.2465, 0, 0.7104], ["S", "8j", 0.2323, 0.3391, 0.7117]], "relaxed_in": "r²SCAN+rVV10", "starting_structure": "a calculated one from the Alexandria database"}, "values": {"sites": {"K1": {"Vzz_1e21_V_per_m2": -1.53, "asymmetry": 0.26, "Vzz_axis": "at 42° to its shortest bond (to S)", "isotope": "39K", "quadrupole_coupling_size_MHz": 2.24, "highest_NQR_line_MHz": 1.13}, "K2": {"Vzz_1e21_V_per_m2": -1.39, "asymmetry": 0.04, "Vzz_axis": "at 40° to its shortest bond (to S)", "isotope": "39K", "quadrupole_coupling_size_MHz": 2.03, "highest_NQR_line_MHz": 1.01}, "Ce": {"Vzz_1e21_V_per_m2": null}, "Pa": {"Vzz_1e21_V_per_m2": null}, "S1": {"Vzz_1e21_V_per_m2": 0.29, "asymmetry": 0.8, "isotope": "33S", "quadrupole_coupling_size_MHz": 0.489, "highest_NQR_line_MHz": 0.269}, "S2": {"Vzz_1e21_V_per_m2": 0.25, "asymmetry": 0.78, "isotope": "33S", "quadrupole_coupling_size_MHz": 0.413, "highest_NQR_line_MHz": 0.226}}}, "ground_state": {"method": "r²SCAN+rVV10", "program": "dft", "energy_above_hull_meV_per_atom": 34, "magnetic_order": "ferromagnetic"}, "notes_on_the_results": {"notes": ["In 10²¹ V/m², Vzz comes out as +4.26 (asymmetry 0.08) at Ce and +8.55 (asymmetry 0.04) at Pa. That isn't given as a value, since the f shell may be partly filled, and this calculation can't be relied on for which of its orbitals are filled.", "At S1 and S2, a coarser mesh of k-points may change the gradient by up to a quarter, or by 0.04 × 10²¹ V/m² where it is small.", "The remaining notes are on the crystal's structure and ground state.", "The ground state's moments on protactinium are the spins alone, without the orbital moments that spin–orbit coupling brings. The real moments on protactinium, and their order, may be quite different, or they may vanish.", "Spin–orbit coupling takes the ground state's density of states at the Fermi level from 0.54 to 0.76 per eV per atom. So large a change may come from a sharp peak, and is then unreliable."]}, "run_times": {"this_property": ["r²SCAN+rVV10 single point with electric field gradients, 2 runs (12 atoms, spin-polarised): 6.3 min (256 k-points) and 20 min (648 k-points) on 16 vCPUs (Intel Xeon)."]}}